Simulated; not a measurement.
{"formula": "Tl2SeCl6", "space_group": "Fm-3m", "property": "spin–orbit splittings at the band edges", "method": {"name": "r²SCAN with spin–orbit coupling", "program": "dft", "known_error": "In our tests on 11 semiconductors with no atom heavier than tellurium, r²SCAN's split-off energies were typically 5% under the measured ones (in Carrier and Wei, arXiv:cond-mat/0403409), while its gaps are usually too narrow, and its spin splittings have had only one test against measurement (Sakano et al., arXiv:1205.3005)."}, "notes": ["The bands, and so the gap, were made self-consistent with spin–orbit coupling, with no atom moved.", "The crystal has an inversion, which with time reversal keeps every level twofold, so no band's spins are split.", "Coordinates of k are in the reciprocal axes of the conventional cell.", "The remaining notes are on the crystal's structure and ground state.", "Without spin–orbit coupling, the gap in r²SCAN+rVV10 of a halide of Tl or Pb is typically about 10% too narrow."], "structure": {"cell": {"a": 9.779}, "sites": [["Tl", "8c", 0.25, 0.25, 0.25], ["Se", "4a", 0, 0, 0], ["Cl", "24e", 0.2462, 0, 0]], "relaxed_in": "r²SCAN+rVV10", "starting_structure": "a calculated one from the Alexandria database"}, "values": {"r²SCAN_gap_without_the_coupling_eV": 2.49, "r²SCAN_gap_with_the_coupling_eV": 2.47, "valence_top_at": "near k = (0.81, 0.02, 0.02)", "conduction_bottom_at": "L", "valence_spin_splitting_meV": 0, "valence_spin_splitting_coefficient_α_eV_Å": 0, "conduction_spin_splitting_meV": 0, "conduction_spin_splitting_coefficient_α_eV_Å": 0}, "ground_state": {"method": "r²SCAN+rVV10", "program": "dft", "energy_above_hull_meV_per_atom": 0, "magnetic_order": "none"}, "notes_on_the_results": {"notes": ["Without the coupling, neither edge is a threefold level that lies clear of the other bands, so no split-off energy is given."]}, "run_times": {"this_property": ["r²SCAN single point, 2 runs (9 atoms): 7 s (4×4×4 k-mesh) and 10 s (6×6×6 k-mesh) on 4 vCPUs (Intel Xeon).", "r²SCAN single point with band energies, 3 runs (9 atoms, 4×4×4 k-mesh): from 10 s (bands at 11 k-points) to 11 s (bands at 14 k-points) on 4 vCPUs (Intel Xeon), summing to 32 s.", "r²SCAN+SOC single point with band energies (9 atoms, 4×4×4 k-mesh, with a search for the band edges over many further k-points): 9 s on 16 vCPUs (Intel Xeon).", "Together these used 5.7 vCPU-minutes."]}}